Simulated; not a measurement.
{"material": "amorphous Ge₁₈As₅Te₄₀S₃₇", "nominal_atomic_percent": {"As": 5.0, "Ge": 18.0, "S": 37.0, "Te": 40.0}, "how_its_cells_were_made": "A learned potential (a NEP) cooled 6 melts of about 100 atoms (starting temperature 1200 K) at 0.7 K/ps, under 0.3 GPa, and another, PET-MAD, annealed them. VASP, in r²SCAN+rVV10 without spin, then relaxed each glass's atoms and volume at 0 K. The melts were cooled under a load, which was chosen to bring six trial glasses near their measured densities. So fast a quench leaves more disorder than a real glass has, and the composition may really crystallise or unmix.", "caution": "Some of these results are doubtful; see the notes after them.", "cells": 6, "density": {"method": "The volume that VASP's r²SCAN+rVV10 gave after the learned potential's quench.", "known_error": "It was about 4% under the measured density in 32 chalcogenide glasses and films.", "g_per_cm3": 4.24}, "thermal_conductivity": {"method": "Calculated by the harmonic theory of Allen and Feldman, in r²SCAN+rVV10 without spin, by our plane-wave PAW DFT code. That relaxed each cell's atoms again at its volume, to 0.003 eV/Å, and found its force constants by perturbation theory, at 300 eV and Γ. They were interpolated to 4×4×4 wavevectors, with the long-ranged forces of the Born charges. Those forces are left out in cell 6, where the filled and empty levels at that k-point, which may be a defect's, lie within 0.5 eV, and the levels there are smeared by 0.05 eV. A mode's diffusivity sums its couplings to the others by the heat flux, and we gave that sum's delta function a Gaussian's standard deviation of 0.44 to 0.45 meV, which is four spacings of the lower half of the modes. The modes have Bose–Einstein statistics, and the structure is frozen at every temperature. Anharmonicity, the long free paths of sound waves, any electrons' heat and a film's interfaces are left out.", "known_error": "It usually reads low, and it failed its check on changes. For about 35 chalcogenide glasses and films at room temperature, it gave a median of about 0.75 of the measured value, and 0.6 to 1.15 for eight in ten. Most bulk selenides read about 0.7, as did Ge₂Sb₂Te₅, the best-measured film, while one laboratory's films and two Te-rich glasses mostly read high. It followed the changes among bulk Ge–Ga–Se glasses, but among like tellurides it did worse than assuming none. Other temperatures are unchecked, and many such glasses soften or crystallise below 600 K.", "numerical_tests": "In tests on about ten chalcogenide cells, another k-point moved the value at 300 K by up to 4%, and the recommended 500 eV by about 1% at most. Leaving out the Born charges' forces lowered it by 2 to 6%. VASP's force constants, with our own sum, gave 7% more in one cell. Twice the atoms moved GeSe₂'s by −1 ± 3%.", "cautions": ["Some of these results are doubtful; see the notes after them."], "at_300_k_w_per_m_k": 0.133, "its_standard_error_over_the_cells": 0.001, "by_cell_at_300_k_w_per_m_k": {"1": 0.136, "2": 0.132, "3": 0.136, "4": 0.133, "5": 0.135, "6": 0.127}, "thermal_diffusivity_at_300_k_mm2_per_s": 0.109, "by_temperature_w_per_m_k": {"100 K": 0.119, "150 K": 0.126, "200 K": 0.13, "250 K": 0.132, "300 K": 0.133, "400 K": 0.135, "500 K": 0.135, "600 K": 0.136}, "notes_on_the_results": {"cautions": ["In cell 2, some interpolated modes away from Γ are imaginary, and are left out."]}}, "minimum_thermal_conductivity": {"method": "Cahill and Pohl's formula, for comparison, with the speeds of sound from Voigt's averages of VASP's r²SCAN+rVV10 elastic constants. For those a learned potential proposed how the ions follow a strain.", "known_error": "It reads high. For about 35 chalcogenides, the value at 300 K was a median 1.3 times the measured one, and 1.1 to 2.1 for eight in ten. Such cells' Young's moduli average about 14% under the measured ones, so the speeds are probably a little low.", "longitudinal_and_transverse_speeds_km_per_s": [2.32, 1.26], "at_300_k_w_per_m_k": 0.27, "at_high_temperature_w_per_m_k": 0.27}, "thermodynamics": {"method": "Our harmonic sums over the same r²SCAN+rVV10 modes of our DFT code, at constant volume.", "known_error": "They weren't checked against measurements. They leave out anharmonicity, expansion, the glass transition and the configurational entropy.", "heat_capacity_j_per_g_k": {"100 K": 0.203, "150 K": 0.244, "200 K": 0.268, "250 K": 0.281, "300 K": 0.29, "400 K": 0.299, "500 K": 0.304, "600 K": 0.307}, "vibrational_entropy_at_300_k_j_per_k_and_mole_of_atoms": 39.7, "zero_point_energy_mev_per_atom": 31.0}, "vibrations": {"method": "Our sums over the same harmonic r²SCAN+rVV10 modes and Allen–Feldman diffusivities of our DFT code, with the cells pooled. A participation ratio is 1 where all atoms share a mode's energy equally.", "known_error": "They weren't checked against measurements. In four cells of various glasses, VASP's wavenumbers agreed within about 5 cm⁻¹ (root mean square). So small a cell describes the lowest band poorly, and overstates a localised mode's participation ratio.", "columns": ["per cent of the modes", "their mean diffusivity in mm²/s", "per cent of the conductivity at 300 K", "their mean participation ratio at Γ", "per cent of the infrared intensity at Γ, by the Born charges of cells 1, 2, 3, 4 and 5"], "by_wavenumber_per_cm": {"0 to 50": [17.3, 0.276, 47.4, 0.33, 2.7], "50 to 100": [22.7, 0.145, 32.5, 0.35, 5.7], "100 to 150": [15.7, 0.068, 10.4, 0.26, 7.9], "150 to 200": [15.1, 0.033, 4.6, 0.16, 7.6], "200 to 250": [5.0, 0.011, 0.5, 0.07, 3.7], "250 to 300": [1.1, 0.006, 0.1, 0.04, 3.5], "300 to 350": [8.3, 0.021, 1.4, 0.08, 25.2], "350 to 400": [10.1, 0.031, 2.3, 0.13, 32.6], "400 to 450": [4.7, 0.023, 0.8, 0.1, 11.0], "450 to 500": [0.1, 0.0, 0.0, 0.02, 0.1], "500 to 550": [0.1, 0.0, 0.0, 0.02, 0.0]}}, "dielectric_response": {"method": "Perturbation theory in r²SCAN+rVV10 by our DFT code, on one shifted k-point, with the ions' part from the harmonic modes at Γ. One soft mode can dominate that part in a cell, so these are medians over cells 1, 2, 3, 4 and 5.", "known_error": "These weren't checked against measurements, and defect levels in a quenched cell's gap can inflate them. In 99 chalcogenide cells the electronic constant was a median 6% above that of a method in VASP, and the static one 9%. In cells 1, 2, 4 and 5, the program warned that the k-points may be too few for this response.", "electronic_dielectric_constant": 9.23, "static_dielectric_constant": 16.3, "mean_born_charges_e": {"As": 1.84, "Ge": 2.76, "S": -1.64, "Te": 0.05}}, "notes_on_the_results": {"caution": ["Some or all of this glass's cells have partly unmixed, into domains about as wide as a cell. So the values can depend on the cell's size, and needn't be a uniform glass's. "]}, "run_times": ["r²SCAN+rVV10 relaxation, perturbation theory with a field and Allen–Feldman sums in our DFT code, 5 runs (99 to 101 atoms): 843 to 998 s each on 16 vCPUs (AMD EPYC).", "r²SCAN+rVV10 relaxation, perturbation theory and Allen–Feldman sums in our DFT code (101 atoms): 1,032 s on 16 vCPUs (AMD EPYC)."]}